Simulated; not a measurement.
{"formula": "Cu2InGaO4", "space_group": "P-3m1", "property": "electronic permittivity and Born charges", "method": {"name": "HSE06 perturbation theory, with the ions held, on the structure from r²SCAN", "program": "dft", "known_error": "In our tests of HSE06 on 19 crystals without moments, the electronic permittivity was typically 2% from the measured one, and at worst 35% too low."}, "notes": ["The indices and the reflectance, at normal incidence, hold well below the gap and above the vibrations, and the polarisability is by Clausius and Mossotti's relation. A single permittivity is a mean over directions, and the single index and the reflectance follow from the mean electronic permittivity. The principal indices are listed lowest first, and the birefringence is their spread.", "Tensors have x along a and y in the plane of a and b, and a Born tensor is that of the atom at its site's listed position, with a row for each direction of the field. An element's sites are numbered in the structure's order.", "The structure's stability wasn't tested in HSE06.", "The remaining notes are on the crystal's structure and ground state.", "r²SCAN binds monovalent Cu in oxides too weakly against divalent Cu and the metal, by about 0.1 eV for each Cu atom in our test against measurement. So it makes Cu₂O unstable against CuO and Cu, though the real one is stable.", "r²SCAN puts Cu's and Ag's filled d levels too high, so such a compound's gap is typically 0.8 to 1.5 eV too narrow, and can close."], "caution": "Some of these results are doubtful; see the notes after them.", "structure": {"cell": {"a": 3.132, "c": 11.548}, "sites": [["Cu", "2d", "1/3", "2/3", 0.2584], ["In", "1a", 0, 0, 0], ["Ga", "1b", 0, 0, 0.5], ["O", "2d", "1/3", "2/3", 0.0992], ["O", "2d", "1/3", "2/3", 0.4177]], "relaxed_in": "r²SCAN", "starting_structure": "a calculated one from the Open Quantum Materials Database"}, "values": {"electronic_permittivity": 4.56, "refractive_index": 2.14, "principal_refractive_indices": [2.001, 2.199, 2.199], "birefringence": 0.198, "reflectance_below_the_gap": 0.131, "electronic_polarisability_Å3_per_formula_unit": 12.7, "electronic_permittivity_tensor": [[4.84, 0, 0], [0, 4.84, 0], [0, 0, 4.0]], "born_charges_e": [{"site": "Cu", "mean": 0.84, "tensor": [[0.49, 0, 0], [0, 0.49, 0], [0, 0, 1.55]]}, {"site": "In", "mean": 3.17, "tensor": [[3.41, 0, 0], [0, 3.41, 0], [0, 0, 2.71]]}, {"site": "Ga", "mean": 3.3, "tensor": [[3.6, 0, 0], [0, 3.6, 0], [0, 0, 2.68]]}, {"site": "O1", "mean": -2.02, "tensor": [[-1.94, 0, 0], [0, -1.94, 0], [0, 0, -2.17]]}, {"site": "O2", "mean": -2.06, "tensor": [[-2.05, 0, 0], [0, -2.05, 0], [0, 0, -2.08]]}]}, "ground_state": {"method": "r²SCAN", "program": "dft", "energy_above_hull_meV_per_atom": 66, "magnetic_order": "none"}, "notes_on_the_results": {"notes": ["Where the gap without exact exchange is narrow or closed, as it is here, HSE06's electronic permittivity can be far off."]}, "run_times": {"this_property": ["HSE06 single point (8 atoms, 72 k-points): 10 s on 16 vCPUs (AMD EPYC).", "HSE06 DFPT permittivity and Born charges with their ground state (8 atoms, 72 k-points, further k-points of its own for the field's response): 48 s on 16 vCPUs (Intel Xeon).", "Together these used 15 vCPU-minutes."]}}